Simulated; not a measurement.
{"formula": "Cu2HgSiTe4", "space_group": "I-42m", "property": "shifts of the vibrations at Γ with pressure", "method": {"name": "harmonic modes at Γ, from force constants by displacements in r²SCAN+rVV10, in cells with 1% less and more volume, with the shape and atoms relaxed", "program": "The DFT code, with our own scripts for the modes and their slopes", "known_error": "In our tests on 14 insulators without moments, half of 62 measured slopes, all under 10 cm⁻¹ per GPa, were met within 0.4, and nine in ten within 1.1."}, "notes": ["A Grüneisen parameter is −d ln ν/d ln V, and a slope is that times the frequency over the bulk modulus, both at zero pressure and 0 K.", "Under 50 cm⁻¹ neither a Grüneisen parameter nor a slope counts as a value, since a small error in the forces can change them much.", "In our tests, two codes' Grüneisen parameters differed by up to 0.15 for lines above 170 cm⁻¹, and mostly by up to 0.4 for those from 90 to 150, and none under 90 was compared. For a line near 90 cm⁻¹ that pressure softens fast, they were −5.9 and −4.4.", "Polar modes are taken at their transverse frequencies.", "The values leave out spin–orbit coupling.", "The remaining notes are on the crystal's structure and ground state.", "The ground state's two gaps alone don't show whether spin–orbit coupling has inverted the bands.", "r²SCAN+rVV10 puts Cu's and Ag's filled d levels too high, so such a compound's gap is typically 0.6 to 1.1 eV too narrow, and can close.", "With spin–orbit coupling a gap in r²SCAN+rVV10 is usually too narrow, unless the bands are inverted, so it needn't be nearer the real one than the gap without."], "values": {"highest_mode_slope_cm-1_per_GPa": 8.2, "highest_mode_gruneisen_parameter": 1.32, "least_gruneisen_parameter_of_modes_from_50_cm-1": -0.2, "modes": [{"frequency_cm-1": 35, "symmetry": "E", "allowed_in": "Raman and infrared", "gruneisen_parameter": null, "slope_cm-1_per_GPa": null, "kinetic_energy_and_motion": "Hg 44%, Te 38%, Cu 18%"}, {"frequency_cm-1": 52, "symmetry": "B2", "allowed_in": "Raman and infrared", "gruneisen_parameter": 0.8, "slope_cm-1_per_GPa": 0.7, "kinetic_energy_and_motion": "Hg 60%, Te 30%"}, {"frequency_cm-1": 65, "symmetry": "B1", "allowed_in": "Raman", "gruneisen_parameter": -0.1, "slope_cm-1_per_GPa": -0.1, "kinetic_energy_and_motion": "Cu 61%, Te 39%"}, {"frequency_cm-1": 81, "symmetry": "E", "allowed_in": "Raman and infrared", "gruneisen_parameter": -0.2, "slope_cm-1_per_GPa": -0.2, "kinetic_energy_and_motion": "Te 66%, Cu 24%"}, {"frequency_cm-1": 117, "symmetry": "E", "allowed_in": "Raman and infrared", "gruneisen_parameter": 1.9, "slope_cm-1_per_GPa": 3.9, "kinetic_energy_and_motion": "Te 52%, Hg 29%, Cu 19%"}, {"frequency_cm-1": 132, "symmetry": "A1", "allowed_in": "Raman", "gruneisen_parameter": 1.4, "slope_cm-1_per_GPa": 3.3, "kinetic_energy_and_motion": "Te 100%"}, {"frequency_cm-1": 137, "symmetry": "A2", "allowed_in": "neither Raman nor infrared", "gruneisen_parameter": 1.8, "slope_cm-1_per_GPa": 4.2, "kinetic_energy_and_motion": "Te 100%"}, {"frequency_cm-1": 141, "symmetry": "B2", "allowed_in": "Raman and infrared", "gruneisen_parameter": 1.7, "slope_cm-1_per_GPa": 4.3, "kinetic_energy_and_motion": "Te 48%, Cu 41%"}, {"frequency_cm-1": 147, "symmetry": "B2", "allowed_in": "Raman and infrared", "gruneisen_parameter": 1.9, "slope_cm-1_per_GPa": 5.0, "kinetic_energy_and_motion": "Te 53%, Cu 40%; stretches Cu–Te"}, {"frequency_cm-1": 151, "symmetry": "A1", "allowed_in": "Raman", "gruneisen_parameter": 1.5, "slope_cm-1_per_GPa": 4.0, "kinetic_energy_and_motion": "Te 100%"}, {"frequency_cm-1": 163, "symmetry": "E", "allowed_in": "Raman and infrared", "gruneisen_parameter": 2.5, "slope_cm-1_per_GPa": 7.2, "kinetic_energy_and_motion": "Cu 66%, Te 33%; stretches Cu–Te"}, {"frequency_cm-1": 173, "symmetry": "B1", "allowed_in": "Raman", "gruneisen_parameter": 2.34, "slope_cm-1_per_GPa": 7.1, "kinetic_energy_and_motion": "Te 61%, Cu 39%; stretches Cu–Te"}, {"frequency_cm-1": 178, "symmetry": "E", "allowed_in": "Raman and infrared", "gruneisen_parameter": 2.56, "slope_cm-1_per_GPa": 8.0, "kinetic_energy_and_motion": "Cu 59%, Te 41%; stretches Cu–Te"}, {"frequency_cm-1": 320, "symmetry": "E", "allowed_in": "Raman and infrared", "gruneisen_parameter": 1.23, "slope_cm-1_per_GPa": 6.9, "kinetic_energy_and_motion": "Si 88%; stretches Si–Te"}, {"frequency_cm-1": 356, "symmetry": "B2", "allowed_in": "Raman and infrared", "gruneisen_parameter": 1.32, "slope_cm-1_per_GPa": 8.2, "kinetic_energy_and_motion": "Si 89%; stretches Si–Te"}], "bulk_modulus_GPa": 57, "percent_change_of_axes_for_1_percent_of_volume": {"a": 0.33, "c": 0.34}}, "structure": {"cell": {"a": 6.116, "c": 11.78}, "sites": [["Cu", "4d", 0, 0.5, 0.25], ["Hg", "2a", 0, 0, 0], ["Si", "2b", 0, 0, 0.5], ["Te", "8i", 0.2295, 0.2295, 0.3646]], "relaxed_in": "r²SCAN+rVV10", "starting_structure": "a calculated one from the Materials Project"}, "ground_state": {"method": "r²SCAN+rVV10", "program": "dft", "energy_above_hull_meV_per_atom": 0, "magnetic_order": "none"}, "notes_on_the_results": {"notes": ["A separate calculation of its harmonic spectrum, by frozen waves, found no imaginary mode at its own wavevectors."]}, "run_times": {"this_property": ["r²SCAN+rVV10 relaxation in a fixed cell, 5 runs (8 atoms, 200 k-points): from 9 s (1 step) to 12 s (3 steps) on 16 vCPUs (AMD EPYC), summing to 52 s.", "r²SCAN+rVV10 finite-difference Γ-point phonons with their ground state, 4 runs (8 atoms): from 80 s (200 k-points) to 4.8 min (800 k-points) on 16 vCPUs (AMD EPYC), summing to 15 min.", "Together these used 4.3 vCPU-hours."]}}